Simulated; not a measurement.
{"formula": "CsNdO2", "space_group": "P6_3/mmc", "property": "Bader charges", "method": {"name": "r²SCAN, with Bader's analysis of the density", "program": "our DFT code", "known_error": "In our tests on ten compounds of lanthanides with 4f in the core, our DFT code's charge on the lanthanide was 0.03 to 0.08 e higher than VASP's, and no other element's differed by more."}, "notes": ["A Bader charge is not an oxidation state: in a salt it's usually smaller, and in an alloy it also counts how the atoms share the space.", "Our own script averages the atoms' charges, and gives any maximum of the density on a bond between two like atoms of a non-metal or metalloid to those atoms.", "The remaining notes are on the crystal's structure and ground state.", "Nd is calculated as trivalent, with its 4f electrons held in the core, so their moment and levels are left out. Its PAW file is pslibrary's, regenerated with an added f projector that was set by agreement with VASP.", "The gap in r²SCAN is usually too narrow, but the 4f levels that are left out, above all Pr's and Tb's, can really lie inside a wide gap, and make the real one narrower still."], "caution": "The crystal's structure or ground state is in some doubt; see the notes after the results.", "values": {"mean_charges_e": {"Cs": 0.78, "Nd": 2.12, "O": -1.45}, "mean_basin_volumes_Å3": {"Cs": 30.4, "Nd": 17.5, "O": 16.6}}, "structure": {"cell": {"a": 3.684, "c": 13.791}, "sites": [["Cs", "2c", "1/3", "2/3", 0.25], ["Nd", "2a", 0, 0, 0], ["O", "4f", "1/3", "2/3", 0.5855]], "relaxed_in": "r²SCAN", "starting_structure": "a measured one from the Crystallography Open Database"}, "ground_state": {"method": "r²SCAN", "program": "our DFT code", "energy_above_hull_meV_per_atom": 0, "magnetic_order_without_4f_moments": "none"}, "notes_on_the_results": {"notes": ["The remaining notes are on the crystal's structure and ground state.", "Only estimates put some other structures of this formula higher, so one may still be lower. They rest partly on a stored DFT result in VASP's r²SCAN, shifted by a fit to the scale of our DFT code's r²SCAN, and partly on a structure that a learned potential relaxed, and DFT didn't."]}, "run_times": {"this_property": ["Our DFT code, r²SCAN single point with Bader charges (8 atoms, 300 k-points): 8 s on 4 vCPUs (AMD EPYC)."]}}